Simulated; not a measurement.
{"material": "amorphous SiO₂/largely crystalline HfO₂ with an oxide layer of 75% Sr and 25% Ge", "family": "dipole layers between amorphous silica and largely crystalline hafnia", "design": {"dopant": "Ge", "codopant": "Sr", "share": 75}, "added_cations_1e14_per_cm2": {"Ge": 1.81, "Sr": 5.44}, "method": "Learned potentials made this structure. NEP89 quenched the two films, and PET-MAD relaxed them, and then, with every mass set to 25 u, melted the middle of the stack at 5000 K, held it at 3200 K for 4.5 ps, cooled it to 1400 K in 9 ps and then to 100 K, and relaxed it. r²SCAN at 500 eV (PAW, Γ point, dipole correction) then relaxed it for up to 12 steps, towards 0.12 eV/Å. Atoms tagged 0 stayed where the potentials put them, and those tagged 2 moved as one body. The undoped stacks' and crystalline oxides' values were calculated beforehand in the DFT code, with the same PAW files. A threshold shift is the vacuum step of a blank, which is the same stack with a layer of HfO₂, less this stack's.", "check_against_measurements": "This method missed its check: for six elements, differences between mean shifts were 0.32 V off, where 0.25 was allowed and predicting no change gives 0.44. That supports a large change's direction, and not its size. The other quantities are unchecked. No measured shift was compared for Ge. Measured with Sr alone, in other stacks: the most negative of five caps of unknown dose (Kirsch et al., Applied Physics Letters, 2008), whose shifts were 0.25 to 0.6 V in size (Sivasubramani et al., VLSI Symposium 2007).", "limits": "There is no silicon channel, gate metal or fixed charge, and the layer was put at the interface by hand. The potentials have no explicit long-range electrostatics. PET-MAD's energies favour large dipoles more than r²SCAN's do, so it probably exaggerates differences between layers. The slab's free faces can set its gap. The melt's height is fixed by an assumed volume for each oxide, which the added thickness mostly repeats.", "note": "This is one small glass. Its step scatters from glass to glass by 0.6 to 1.2 V, depending on the layer, so only the mean of many is a prediction. A state's shares are as the DFT code divides it among the atoms, and another division would give other shares.", "zero_of_the_shifts": "The blank only adds HfO₂ to HfO₂, which should shift nothing, yet its vacuum step lies 0.26 ± 0.05 V from that of the stack with no layer, for an unknown cause. So the zero of these shifts is unsure by about that much, and those from the blank were mostly more negative than the measured ones.", "threshold_shift_of_all_cells_V": {"mean": -0.923, "standard_error": 0.083, "cells": 128, "mean_from_the_stack_with_no_layer": -0.659}, "r2SCAN": {"vacuum_step_hafnia_less_silica_eV": -0.198, "slab_gap_eV": 3.601, "highest_filled_state_shares": {"O": 0.94, "Si": 0.0, "Hf": 0.04, "Sr": 0.02, "Ge": 0.0}, "lowest_empty_state_shares": {"O": 0.63, "Si": 0.09, "Hf": 0.05, "Sr": 0.2, "Ge": 0.04}, "threshold_shift_V": -0.973, "largest_force_left_eV_per_angstrom": 0.473, "dopants": {"Ge": {"effective_coordination_number": 3.94, "oxygen_bond_angstrom": 1.746, "share_of_its_oxygens_on_Si": 0.38, "share_of_its_oxygens_on_Hf": 0.5}, "Sr": {"effective_coordination_number": 4.68, "oxygen_bond_angstrom": 2.516, "share_of_its_oxygens_on_Si": 0.5, "share_of_its_oxygens_on_Hf": 0.54}}, "Si_O_Si_bridges": 42, "oxygens_on_one_Si": 12, "O_O_bonds": 0}, "structure_from_the_learned_potentials": {"cell_angstrom": [10.5, 10.5, 29.0], "elements": "O O O O O Si Si O O O O O O O Si O O Si O O O Si Si Si Si O O Si O O O Si O Si O O O O O O O Si O O O Si O Si O O Si Si O O Si O Si O O Si Si O O O Si O Si O O Si O Si Hf Hf Hf Hf Hf O O O O Hf O O Hf O Hf Hf Hf O O O O Hf O Hf O O O O O O O O O O O O O O O Hf Hf O Hf O Hf O O O Hf O Hf O O O O Hf O Hf O Hf Hf Hf O O O O O O O O O Hf O Sr O O O Sr O O Ge Ge O Sr Sr O Sr O O Sr", "tags": "111011110011111000011110100010110000011011011000010000010010110001100001212121212122212122111222111222212211211212212212111122111111212212212211111111111111111111", "positions_angstrom": [[3.823, 0.87, 12.11], [2.672, 8.173, 10.666], [2.024, 4.641, 10.174], [6.349, 4.383, 5.783], [7.156, 8.732, 9.667], [3.438, 7.934, 12.044], [9.319, 7.075, 13.439], [6.788, 9.153, 13.832], [3.03, 7.819, 6.136], [0.044, 4.913, 8.514], [10.185, 0.293, 10.036], [7.7, 4.329, 12.078], [8.389, 9.894, 11.588], [6.332, 6.43, 13.061], [2.962, 1.376, 10.854], [4.617, 9.996, 6.304], [5.6, 1.878, 5.79], [1.66, 4.864, 8.57], [2.139, 3.711, 7.538], [8.506, 0.25, 15.881], [4.898, 7.659, 14.854], [7.232, 5.079, 13.513], [2.489, 9.157, 9.394], [7.954, 4.515, 6.048], [5.781, 7.906, 13.527], [3.749, 8.804, 8.485], [10.024, 2.492, 7.469], [2.183, 3.877, 5.917], [6.135, 2.67, 10.279], [4.959, 3.397, 7.863], [0.216, 0.238, 12.748], [8.9, 3.408, 11.415], [3.728, 3.622, 5.487], [8.817, 10.15, 6.184], [9.662, 0.844, 5.452], [1.021, 2.878, 5.322], [1.15, 9.013, 8.482], [6.422, 4.109, 14.435], [6.316, 6.428, 9.207], [2.187, 6.271, 7.975], [8.579, 7.383, 11.988], [1.438, 3.914, 11.569], [5.723, 0.973, 8.262], [9.67, 8.268, 9.838], [2.41, 0.124, 10.008], [6.803, 7.678, 8.335], [1.872, 5.429, 5.508], [10.202, 9.527, 8.966], [5.679, 7.827, 7.166], [1.747, 2.329, 11.382], [5.149, 3.364, 6.235], [10.038, 2.383, 5.841], [9.385, 9.998, 7.685], [8.171, 4.303, 7.663], [5.798, 0.552, 6.68], [3.727, 2.215, 9.709], [9.48, 3.697, 8.411], [8.848, 3.365, 5.301], [8.771, 1.851, 11.903], [4.233, 8.568, 6.97], [8.371, 8.466, 10.768], [8.902, 3.263, 9.824], [7.244, 10.468, 6.3], [8.555, 5.945, 5.531], [9.135, 7.288, 6.25], [10.328, 4.082, 11.765], [5.205, 2.313, 9.042], [8.223, 7.359, 7.609], [0.26, 7.228, 6.428], [1.817, 6.752, 6.464], [8.934, 8.699, 5.449], [9.679, 0.466, 11.6], [0.954, 1.327, 23.262], [7.783, 3.052, 18.53], [3.548, 3.077, 22.177], [5.262, 4.786, 19.541], [8.797, 6.577, 22.154], [6.483, 4.456, 17.85], [2.432, 4.826, 21.882], [9.319, 8.612, 18.01], [7.677, 4.828, 21.87], [2.558, 3.077, 18.275], [4.919, 3.081, 23.651], [7.361, 10.072, 23.688], [6.213, 1.326, 23.274], [1.671, 8.307, 18.114], [3.549, 6.579, 22.175], [2.182, 6.27, 13.814], [8.795, 10.077, 22.153], [2.106, 3.075, 23.699], [6.294, 6.607, 19.513], [9.144, 6.541, 19.954], [3.898, 1.367, 18.063], [6.214, 4.827, 23.271], [10.164, 3.077, 23.629], [0.958, 4.825, 23.264], [3.052, 9.723, 16.132], [7.087, 8.717, 16.662], [1.118, 6.521, 19.787], [4.958, 1.333, 21.692], [4.959, 8.327, 21.691], [7.362, 6.577, 23.685], [2.104, 6.578, 23.691], [9.186, 1.52, 18.018], [7.678, 8.326, 21.867], [10.206, 1.33, 21.673], [3.846, 3.06, 20.007], [1.062, 3.062, 19.723], [10.206, 8.331, 21.674], [9.22, 4.41, 17.847], [3.826, 10.004, 19.911], [6.215, 8.325, 23.269], [5.184, 8.21, 19.595], [7.362, 3.078, 23.687], [0.958, 8.328, 23.262], [4.256, 7.843, 17.731], [3.547, 10.08, 22.174], [4.918, 10.08, 23.646], [6.344, 9.829, 19.253], [2.103, 10.078, 23.695], [0.01, 8.296, 19.55], [6.351, 3.03, 19.978], [5.257, 1.273, 19.52], [2.615, 6.708, 15.819], [10.165, 6.578, 23.629], [4.918, 6.579, 23.651], [1.306, 4.828, 17.94], [2.512, 10.195, 18.273], [1.095, 10.093, 19.795], [2.513, 6.426, 18.338], [2.5, 3.004, 16.245], [10.393, 4.836, 19.529], [8.795, 3.078, 22.154], [10.467, 1.305, 19.602], [2.43, 1.33, 21.879], [10.206, 4.826, 21.676], [9.062, 3.105, 20.103], [2.433, 8.331, 21.881], [4.956, 4.832, 21.691], [1.308, 1.271, 17.919], [10.162, 10.083, 23.628], [7.677, 1.327, 21.876], [3.76, 6.578, 20.009], [8.022, 10.215, 18.005], [0.365, 6.684, 13.315], [6.242, 0.635, 11.697], [6.618, 1.473, 17.923], [3.591, 6.344, 12.3], [8.998, 10.228, 19.979], [2.195, 0.191, 13.913], [3.876, 4.775, 18.047], [8.584, 5.761, 14.124], [3.703, 8.116, 16.065], [7.936, 9.27, 15.229], [4.96, 8.546, 12.232], [5.426, 5.091, 10.716], [7.91, 6.557, 17.68], [2.552, 8.329, 13.347], [5.007, 3.318, 16.177], [9.212, 8.258, 14.542], [2.048, 4.432, 12.973], [0.055, 2.892, 16.327]]}, "structure_after_r2SCAN": {"cell_angstrom": [10.5, 10.5, 29.0], "elements": "O O O O O Si Si O O O O O O O Si O O Si O O O Si Si Si Si O O Si O O O Si O Si O O O O O O O Si O O O Si O Si O O Si Si O O Si O Si O O Si Si O O O Si O Si O O Si O Si Hf Hf Hf Hf Hf O O O O Hf O O Hf O Hf Hf Hf O O O O Hf O Hf O O O O O O O O O O O O O O O Hf Hf O Hf O Hf O O O Hf O Hf O O O O Hf O Hf O Hf Hf Hf O O O O O O O O O Hf O Sr O O O Sr O O Ge Ge O Sr Sr O Sr O O Sr", "tags": "111011110011111000011110100010110000011011011000010000010010110001100001212121212122212122111222111222212211211212212212111122111111212212212211111111111111111111", "positions_angstrom": [[3.945, 1.058, 12.106], [2.382, 7.628, 10.348], [2.078, 4.468, 10.106], [6.349, 4.383, 5.783], [7.144, 8.758, 9.622], [3.056, 7.565, 11.803], [9.063, 6.822, 13.234], [6.523, 8.833, 13.249], [3.03, 7.819, 6.136], [0.044, 4.913, 8.514], [10.232, 0.236, 10.098], [7.745, 4.246, 11.879], [8.455, 9.759, 11.621], [6.061, 6.178, 12.482], [2.998, 1.158, 10.813], [4.617, 9.996, 6.304], [5.6, 1.878, 5.79], [1.66, 4.864, 8.57], [2.139, 3.711, 7.538], [8.054, 0.17, 14.975], [4.73, 7.248, 14.396], [6.941, 4.927, 13.147], [2.458, 8.94, 9.407], [7.954, 4.515, 6.048], [5.487, 7.609, 13.027], [3.749, 8.804, 8.485], [10.024, 2.492, 7.469], [2.183, 3.877, 5.917], [5.855, 2.668, 10.302], [4.959, 3.397, 7.863], [0.122, 0.38, 12.908], [8.878, 3.274, 11.289], [3.728, 3.622, 5.487], [8.817, 10.15, 6.184], [9.662, 0.844, 5.452], [1.021, 2.878, 5.322], [1.15, 9.013, 8.482], [6.085, 3.873, 13.905], [6.314, 6.424, 9.174], [2.187, 6.271, 7.975], [8.44, 7.157, 11.747], [1.44, 3.618, 11.414], [5.723, 0.973, 8.262], [9.658, 8.249, 9.786], [2.518, -0.358, 10.478], [6.803, 7.678, 8.335], [1.872, 5.429, 5.508], [10.202, 9.527, 8.966], [5.679, 7.827, 7.166], [1.681, 2.055, 11.125], [5.149, 3.364, 6.235], [10.038, 2.383, 5.841], [9.385, 9.998, 7.685], [8.171, 4.303, 7.663], [5.798, 0.552, 6.68], [3.576, 1.778, 9.437], [9.48, 3.697, 8.411], [8.848, 3.365, 5.301], [8.698, 1.751, 11.846], [4.233, 8.568, 6.97], [8.344, 8.394, 10.703], [8.829, 3.079, 9.71], [7.244, 10.468, 6.3], [8.555, 5.945, 5.531], [9.135, 7.288, 6.25], [10.348, 3.86, 11.552], [5.066, 2.234, 9.006], [8.223, 7.359, 7.609], [0.26, 7.228, 6.428], [1.817, 6.752, 6.464], [8.934, 8.699, 5.449], [9.672, 0.39, 11.654], [0.667, 0.62, 22.626], [7.483, 2.376, 17.894], [3.262, 2.37, 21.541], [4.963, 4.102, 18.896], [8.51, 5.87, 21.517], [6.176, 3.764, 17.19], [2.145, 4.119, 21.245], [9.027, 7.97, 17.377], [7.39, 4.121, 21.233], [2.21, 2.384, 17.541], [4.632, 2.374, 23.014], [7.075, 9.365, 23.051], [5.927, 0.619, 22.637], [1.403, 7.632, 17.518], [3.263, 5.872, 21.538], [1.874, 5.881, 13.55], [8.508, 9.37, 21.516], [1.819, 2.368, 23.062], [6.047, 5.902, 18.847], [8.869, 5.848, 19.266], [3.558, 0.682, 17.467], [5.927, 4.12, 22.634], [9.877, 2.37, 22.992], [0.671, 4.118, 22.627], [2.869, 9.167, 15.682], [6.866, 8.365, 16.015], [0.838, 5.82, 19.166], [4.672, 0.626, 21.055], [4.672, 7.62, 21.054], [7.076, 5.87, 23.048], [1.818, 5.871, 23.054], [8.856, 0.771, 17.432], [7.391, 7.62, 21.23], [9.919, 0.624, 21.036], [3.545, 2.378, 19.337], [0.782, 2.361, 19.042], [9.92, 7.624, 21.038], [8.919, 3.696, 17.197], [3.555, 9.32, 19.319], [5.928, 7.618, 22.632], [4.962, 7.501, 19.038], [7.075, 2.371, 23.05], [0.671, 7.621, 22.625], [4.073, 7.206, 17.214], [3.26, 9.373, 21.537], [4.631, 9.373, 23.009], [6.082, 9.149, 18.761], [1.816, 9.371, 23.058], [-0.281, 7.588, 18.916], [6.068, 2.385, 19.358], [4.914, 0.645, 18.917], [2.47, 6.153, 15.425], [9.878, 5.871, 22.992], [4.631, 5.872, 23.014], [1.05, 4.176, 17.284], [2.217, 9.524, 17.746], [0.789, 9.416, 19.216], [2.25, 5.747, 17.744], [2.259, 2.117, 15.512], [10.104, 4.136, 18.848], [8.508, 2.371, 21.518], [10.183, 0.633, 18.98], [2.144, 0.623, 21.242], [9.919, 4.119, 21.04], [8.783, 2.402, 19.456], [2.146, 7.624, 21.244], [4.67, 4.125, 21.054], [0.963, 0.545, 17.251], [9.875, 9.376, 22.991], [7.391, 0.62, 21.239], [3.515, 5.849, 19.384], [7.672, 9.55, 17.57], [-0.016, 6.108, 13.189], [6.293, 0.65, 11.698], [6.308, 0.762, 17.367], [3.332, 6.002, 12.094], [8.711, 9.507, 19.386], [2.318, 0.183, 13.857], [3.584, 4.071, 17.366], [8.055, 5.761, 14.015], [3.534, 7.594, 15.613], [7.673, 9.052, 14.626], [4.523, 8.287, 11.882], [5.092, 5.042, 10.406], [7.645, 5.876, 16.958], [2.121, 7.939, 13.06], [4.691, 2.839, 15.487], [9.104, 8.149, 14.132], [2.018, 4.01, 12.851], [-0.491, 1.541, 15.392]]}, "run_times": ["melt and quench of 2 cells with the learned potential PET-MAD, 64 runs (162 atoms): 2,434 to 6,188 s each on 4 vCPUs (AMD EPYC, Intel Xeon).", "r²SCAN relaxation, 128 runs (162 atoms): 106 to 1,242 s each on 16 vCPUs (AMD EPYC, Intel Xeon).", "HSE06 single point, 4 runs (162 atoms): 413 to 866 s each on 16 vCPUs (AMD EPYC, Intel Xeon)."]}